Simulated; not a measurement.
{"material": "amorphous Al₀.₇Sc₀.₃O₁.₂₉N₀.₁₄ on GaN", "family": "amorphous insulators on GaN and silicon carbide", "design": {"channel": "GaN", "host": "Al", "guest": "Sc", "share": 0.3, "nitrogen": 0.1}, "what": "one cell of amorphous Al₀.₇Sc₀.₃O₁.₂₉N₀.₁₄", "formula": "Al34Sc15N7O63", "method": "Quenched from the melt with the learned potential PET-MAD, which also gave the vibrations, and relaxed with its cell in r²SCAN (our DFT code). The gap with vibrations is from one snapshot, so its difference from the gap at rest is noisy. A gap is at Γ. It passes over one filled level for every 20 anions, and up to as many empty ones that are spread over fewer than ten atoms. Our DFT code is version 0.2.0, and VASP is version 6.6.1, in our patched build r10. PET-MAD gives forces in two ways, as the gradient of its energy and by a quicker direct prediction, which needn't agree with it. This cell was quenched with the gradient, and the glasses in the method's own check against measurements with the direct forces. The optical permittivity is from r²SCAN in VASP.", "check_against_measurements": {"summary": "Barriers for holes were compared with 18 photoemission values from three groups, mostly of simple oxides on GaN. A change of insulator within one group's values was 0.63 eV off, against 1.03 eV for predicting no change, but among the metal oxides alone it was hardly better than predicting no change. Barriers for electrons failed the same check (1.6 eV off, no better than no change), and oxynitrides, the interface's own dipole and the other properties are unchecked.", "properties": {"barrier for holes": {"bar": "missed, with an error in a change of 0.63 eV, where 0.5 was allowed and predicting no change gives 1.03", "least_change_taken_as_resolved": "0.65 eV"}}, "failed": {"barrier for electrons": "an error in a change of 1.63 eV, against a bar of 0.50 and 1.60 for predicting no change"}}, "known_limit": "Against 12 measured cases on GaN and SiC, ten of this method's conduction edges were within about 0.8 eV, as often high as low. MgO's was about 3 eV too low, and that of an oxide of Al and Ti 1.5 eV too high. So a change in the barrier for electrons between insulators was no better than predicting none.", "caveats": ["By our own rule, a cell is partly crystallised if its cations' strongest Bragg peak is over half a perfect crystal's. Glassy ones have 0.15 to 0.4 of it, and some lie between.", "The hybrid's gaps of these glasses can miss those of real films by about 2 eV either way. Silica's is 9.9 eV against a measured 8.9 (Afanas'ev and Stesmans, 2000), and MgO's barriers on GaN are 2.3 eV for holes and 0.1 for electrons, against a measured 1.2 and 2.8 (Supardan and colleagues, 2019)."], "quench_ps": 14.7, "partly_crystallised": false, "density_g_cm3": 3.278, "optical_permittivity_zz": 3.395, "gap_ev": {"r2scan": 4.195, "hse06": 5.318, "dielectric_dependent_pbe0": 6.47, "dielectric_dependent_pbe0_with_vibrations": 5.957}, "cations": {"Al": {"anions_around": 4.265, "median_bond_angstrom": 1.799}, "Sc": {"anions_around": 6.133, "median_bond_angstrom": 2.146}}, "largest_force_left_ev_angstrom": 0.038, "structure_from_learned_potential": {"lattice_angstrom": [[11.136, 0.0, 0.0], [0.0, 11.136, 0.0], [0.0, 0.0, 11.136]], "sites_fractional": [["O", 0.4202, 0.6033, 0.0287], ["O", 0.1208, 0.8442, 0.274], ["O", 0.2244, 0.3958, 0.4316], ["O", 0.6858, 0.5976, 0.2552], ["Al", 0.8298, 0.7905, 0.3895], ["O", 0.2501, 0.694, 0.925], ["Al", 0.4321, 0.9028, 0.1763], ["O", 0.6426, 0.3478, 0.3198], ["Al", 0.3023, 0.3608, 0.2986], ["N", 0.3376, 0.9982, 0.2699], ["O", 0.6507, 0.5554, 0.6817], ["O", 0.879, 0.7288, 0.2511], ["Al", 0.8651, 0.5711, 0.2741], ["O", 0.6852, 0.7782, 0.081], ["Al", 0.5613, 0.8623, 0.7768], ["O", 0.3984, 0.8625, 0.8038], ["Al", 0.7853, 0.4126, 0.0273], ["Al", 0.409, 0.7424, 0.9384], ["Al", 0.1077, 0.3495, 0.5323], ["Al", 0.1863, 0.6766, 0.7819], ["Sc", 0.6415, 0.137, 0.5391], ["Sc", 0.8251, 0.2996, 0.3694], ["Sc", 0.7112, 0.0945, 0.8265], ["Al", 0.6192, 0.2623, 0.1887], ["O", 0.8199, 0.9515, 0.157], ["Al", 0.4753, 0.1346, 0.7349], ["Sc", 0.942, 0.5738, 0.5325], ["O", 0.1028, 0.4985, 0.5844], ["Al", 0.352, 0.2902, 0.5275], ["O", 0.1309, 0.4921, 0.0143], ["O", 0.0133, 0.0335, 0.6026], ["Al", 0.3767, 0.6226, 0.1791], ["O", 0.8559, 0.4752, 0.4005], ["O", 0.635, 0.9368, 0.8957], ["O", 0.7868, 0.6789, 0.4917], ["O", 0.5798, 0.9758, 0.1624], ["Al", 0.6213, 0.5807, 0.838], ["Al", 0.4372, 0.1172, 0.3076], ["N", 0.2084, 0.2891, 0.1847], ["O", 0.8228, 0.7164, 0.8613], ["O", 0.8081, 0.1202, 0.4373], ["O", 0.1626, 0.9286, 0.9153], ["Sc", 0.8232, 0.6766, 0.0386], ["Al", 0.9585, 0.0798, 0.7388], ["N", 0.4648, 0.7496, 0.25], ["O", 0.0396, 0.7006, 0.4519], ["O", 0.9619, 0.2883, 0.5266], ["N", 0.326, 0.081, 0.7644], ["O", 0.273, 0.1088, 0.0016], ["O", 0.5863, 0.025, 0.6862], ["O", 0.8468, 0.1913, 0.7332], ["Al", 0.3158, 0.9724, 0.9051], ["Sc", 0.2764, 0.5484, 0.5544], ["O", 0.6435, 0.3433, 0.054], ["O", 0.201, 0.3472, 0.8301], ["O", 0.8596, 0.9655, 0.7813], ["O", 0.7091, 0.3117, 0.572], ["O", 0.0572, 0.6032, 0.8394], ["N", 0.5794, 0.2342, 0.8143], ["Sc", 0.9857, 0.8826, 0.1608], ["Sc", 0.0541, 0.8433, 0.5604], ["Al", 0.1398, 0.6846, 0.3193], ["Sc", 0.3117, 0.9129, 0.6376], ["N", 0.904, 0.4587, 0.7247], ["Sc", 0.5641, 0.3831, 0.6703], ["O", 0.5746, 0.0945, 0.3828], ["Al", 0.8529, 0.324, 0.6471], ["O", 0.1999, 0.9303, 0.4965], ["O", 0.2142, 0.2533, 0.6076], ["O", 0.5372, 0.6397, 0.4725], ["O", 0.6872, 0.8447, 0.3463], ["O", 0.9054, 0.3105, 0.0017], ["O", 0.3752, 0.243, 0.3801], ["O", 0.7338, 0.5314, 0.9399], ["Sc", 0.5671, 0.505, 0.3489], ["O", 0.5109, 0.4631, 0.8415], ["Al", 0.6317, 0.7477, 0.2295], ["Al", 0.1987, 0.9646, 0.3449], ["Al", 0.9581, 0.0636, 0.4591], ["Al", 0.6531, 0.6753, 0.5759], ["O", 0.3907, 0.3368, 0.9903], ["O", 0.4346, 0.8465, 0.5376], ["Al", 0.426, 0.7474, 0.4174], ["Al", 0.2137, 0.2017, 0.7623], ["O", 0.6747, 0.8027, 0.6736], ["Al", 0.0859, 0.1785, 0.2238], ["O", 0.4704, 0.2046, 0.172], ["Al", 0.1373, 0.6558, 0.0343], ["O", 0.0745, 0.1441, 0.8294], ["O", 0.9712, 0.2859, 0.2577], ["O", 0.3918, 0.8779, 0.0249], ["Al", 0.5369, 0.3332, 0.9332], ["Sc", 0.3213, 0.4845, 0.9021], ["O", 0.0836, 0.0871, 0.3548], ["Al", 0.914, 0.6136, 0.7779], ["O", 0.8681, 0.5052, 0.1278], ["N", 0.0211, 0.0852, 0.1004], ["Sc", 0.7157, 0.0159, 0.2916], ["O", 0.5456, 0.7148, 0.8557], ["O", 0.0022, 0.7393, 0.0499], ["Sc", 0.0388, 0.4095, 0.8662], ["O", 0.0425, 0.5548, 0.2755], ["Al", 0.1182, 0.066, 0.9709], ["O", 0.9285, 0.7315, 0.666], ["O", 0.2814, 0.6689, 0.4144], ["O", 0.7606, 0.0929, 0.9936], ["Al", 0.8716, 0.1614, 0.0822], ["O", 0.2221, 0.6566, 0.1734], ["Al", 0.691, 0.944, 0.047], ["Al", 0.329, 0.2283, 0.0855], ["O", 0.1807, 0.7885, 0.6774], ["O", 0.7617, 0.1897, 0.2052], ["O", 0.9182, 0.9119, 0.4286], ["Sc", 0.0525, 0.4216, 0.1636], ["O", 0.294, 0.5697, 0.7352], ["O", 0.4216, 0.4313, 0.5602], ["O", 0.4773, 0.2151, 0.5953], ["O", 0.4038, 0.4823, 0.2616], ["Al", 0.8179, 0.8221, 0.744]]}, "structure_after_r2scan": {"lattice_angstrom": [[10.694, -0.151, 0.045], [-0.151, 11.329, -0.012], [0.045, -0.012, 11.281]], "sites_fractional": [["O", 0.4131, 0.6079, 0.0332], ["O", 0.1157, 0.8477, 0.2578], ["O", 0.2343, 0.3997, 0.4379], ["O", 0.67, 0.5919, 0.2469], ["Al", 0.8461, 0.7888, 0.3809], ["O", 0.2472, 0.6947, 0.9169], ["Al", 0.4324, 0.9044, 0.1759], ["O", 0.6384, 0.3381, 0.3165], ["Al", 0.3132, 0.3612, 0.3053], ["N", 0.3367, 0.9976, 0.2687], ["O", 0.6576, 0.5602, 0.6791], ["O", 0.8703, 0.7159, 0.2424], ["Al", 0.8429, 0.5659, 0.2744], ["O", 0.6814, 0.7755, 0.0766], ["Al", 0.5591, 0.8616, 0.7765], ["O", 0.3923, 0.8677, 0.8076], ["Al", 0.7905, 0.413, 0.0323], ["Al", 0.4081, 0.7443, 0.9426], ["Al", 0.1106, 0.3661, 0.5401], ["Al", 0.1851, 0.6702, 0.7728], ["Sc", 0.642, 0.1305, 0.5404], ["Sc", 0.8225, 0.2995, 0.3735], ["Sc", 0.7048, 0.0926, 0.8287], ["Al", 0.6238, 0.256, 0.187], ["O", 0.8379, 0.9425, 0.1464], ["Al", 0.4682, 0.1327, 0.7366], ["Sc", 0.9435, 0.5787, 0.5051], ["O", 0.1051, 0.5172, 0.5776], ["Al", 0.3559, 0.2907, 0.5283], ["O", 0.1286, 0.4886, 0.0165], ["O", 0.0264, 0.0434, 0.6012], ["Al", 0.3748, 0.6198, 0.1849], ["O", 0.8151, 0.4764, 0.4014], ["O", 0.6424, 0.9298, 0.8942], ["O", 0.7805, 0.682, 0.481], ["O", 0.5876, 0.9753, 0.1592], ["Al", 0.6381, 0.592, 0.8384], ["Al", 0.4374, 0.1167, 0.3097], ["N", 0.2152, 0.2989, 0.1897], ["O", 0.8029, 0.6915, 0.8488], ["O", 0.8123, 0.1255, 0.4383], ["O", 0.1441, 0.9406, 0.9548], ["Sc", 0.8236, 0.673, 0.0443], ["Al", 0.9604, 0.0707, 0.7366], ["N", 0.4592, 0.7541, 0.2482], ["O", 0.0182, 0.7283, 0.4394], ["O", 0.961, 0.3046, 0.526], ["N", 0.312, 0.0766, 0.766], ["O", 0.2833, 0.1197, 0.9981], ["O", 0.5798, 0.0224, 0.6921], ["O", 0.8385, 0.17, 0.717], ["Al", 0.3088, 0.9716, 0.9114], ["Sc", 0.2987, 0.5542, 0.5469], ["O", 0.6497, 0.3328, 0.0542], ["O", 0.2079, 0.3469, 0.8336], ["O", 0.8803, 0.9422, 0.7757], ["O", 0.7077, 0.3063, 0.5716], ["O", 0.0546, 0.5924, 0.8362], ["N", 0.5755, 0.232, 0.8177], ["Sc", 0.0177, 0.9009, 0.1141], ["Sc", 0.0432, 0.85, 0.5679], ["Al", 0.1282, 0.6936, 0.318], ["Sc", 0.3105, 0.9142, 0.6353], ["N", 0.897, 0.4332, 0.7453], ["Sc", 0.5734, 0.3844, 0.6747], ["O", 0.578, 0.088, 0.3829], ["Al", 0.8531, 0.3123, 0.6498], ["O", 0.1954, 0.9229, 0.4905], ["O", 0.2129, 0.2654, 0.613], ["O", 0.5205, 0.6396, 0.477], ["O", 0.694, 0.842, 0.3373], ["O", 0.9068, 0.3108, 1.0], ["O", 0.3769, 0.2402, 0.3836], ["O", 0.7294, 0.5286, 0.9559], ["Sc", 0.5801, 0.4957, 0.3661], ["O", 0.5218, 0.4649, 0.8418], ["Al", 0.6329, 0.7452, 0.2262], ["Al", 0.192, 0.9637, 0.3415], ["Al", 0.9623, 0.0661, 0.4614], ["Al", 0.648, 0.6783, 0.5734], ["O", 0.3961, 0.3482, 0.9973], ["O", 0.4361, 0.849, 0.5349], ["Al", 0.4227, 0.7542, 0.4131], ["Al", 0.2117, 0.2064, 0.7609], ["O", 0.6715, 0.8032, 0.6703], ["Al", 0.0868, 0.1915, 0.231], ["O", 0.4704, 0.2006, 0.1742], ["Al", 0.1354, 0.6473, 0.0255], ["O", 0.0676, 0.1491, 0.832], ["O", 0.9769, 0.3023, 0.2677], ["O", 0.3865, 0.8783, 0.0266], ["Al", 0.5437, 0.3371, 0.9331], ["Sc", 0.3301, 0.4866, 0.9002], ["O", 0.085, 0.0913, 0.3533], ["Al", 0.9088, 0.5922, 0.7682], ["O", 0.8762, 0.5006, 0.1346], ["N", 0.0268, 0.1072, 0.1036], ["Sc", 0.7264, 0.0094, 0.2888], ["O", 0.5397, 0.713, 0.8516], ["O", 0.0031, 0.7343, 0.0375], ["Sc", 0.0359, 0.4005, 0.8764], ["O", 0.0272, 0.553, 0.316], ["Al", 0.1209, 0.0914, 0.974], ["O", 0.9254, 0.7108, 0.6612], ["O", 0.2706, 0.6763, 0.4124], ["O", 0.7697, 0.0874, 0.9888], ["Al", 0.873, 0.1683, 0.0776], ["O", 0.2055, 0.6385, 0.1764], ["Al", 0.7002, 0.9386, 0.0447], ["Al", 0.3342, 0.2367, 0.0878], ["O", 0.1737, 0.7934, 0.6839], ["O", 0.7677, 0.1839, 0.2039], ["O", 0.9091, 0.9206, 0.438], ["Sc", 0.0674, 0.4397, 0.1838], ["O", 0.3019, 0.5726, 0.7263], ["O", 0.441, 0.4269, 0.5539], ["O", 0.4731, 0.2085, 0.5988], ["O", 0.4102, 0.4877, 0.2718], ["Al", 0.8188, 0.8053, 0.7423]]}, "run_times": ["r²SCAN and HSE06 on the channel's crystal in our DFT code (4 atoms): 11 s on 16 vCPUs (Intel Xeon).", "melt and quench of the insulator on the channel with PET-MAD, 10 runs (298 atoms): 1,016 to 2,719 s each on 16 vCPUs (AMD EPYC, Intel Xeon).", "r²SCAN relaxation of the stack in our DFT code, 10 runs (388 atoms): 263 to 767 s each on 16 vCPUs (AMD EPYC, Intel Xeon).", "melt, quench and vibrations of the glass with PET-MAD, on its energy's gradient, 6 runs (119 atoms): 4,510 to 4,880 s each on 4 vCPUs (Intel Xeon).", "r²SCAN relaxation of the glass in our DFT code, 6 runs (119 atoms): 80 to 255 s each on 16 vCPUs (AMD EPYC).", "levels of the glass in our DFT code, once with HSE06 and twice with dielectric-dependent PBE0, 6 runs (119 atoms): 183 to 265 s each on 16 vCPUs (AMD EPYC)."]}